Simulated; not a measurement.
{"formula": "Pd7SnBi2As2", "space_group": "I4/mmm", "property": "relaxed structure and formation energy", "method": {"name": "r²SCAN", "program": "our DFT code", "known_error": "On compounds other than oxides and halides in our tests, it missed measured formation enthalpies by 0.06 eV per atom and volumes by 1.6% on average. Its competing phases and elements may have used any of our builds. Put on one zero, their energies agreed within 0.13 meV per atom in nine of ten, but about one magnetic run in fifty ended in another state."}, "notes": ["A learned potential took the relaxation's first steps, and DFT finished it. No distortion of lower symmetry was looked for, except any that an order of spins or orbitals brings, so the crystal may be unstable against one.", "The values with spin–orbit coupling rest on a further run, with no atom moved. All the others leave it out. In our tests on six compounds, our DFT code and VASP differed by 0.01 eV per atom on average in the coupling's effect on the formation energy.", "The hull is built from a list of measured and predicted phases of these elements, in the same method. Most of those were relaxed by a learned potential and then loosely by DFT, which in a few left the potential's cell as it was.", "In our tests the cohesive energies of 22 transition metals missed by 0.4 eV per atom on average, and a compound carries its elements' errors in proportion.", "Without spin–orbit coupling, which lowers free atoms of Tl, Pb, Bi and Po, the cohesive energy is too high.", "The states at the Fermi level are averaged over about 0.1 eV.", "A label such as Pd1 counts that element's sites, in the structure's order.", "Our list of phases has no other structure of this formula, so none was compared.", "r²SCAN puts grey tin, the reference for Sn, about 0.1 eV per atom too far below white tin, the metal (against the real difference in Mehl et al., arXiv:2010.07168). So a metal's formation energy can be about 0.1 eV too high for each Sn atom, as our fit to measured intermetallics also finds, with a wide scatter. That changes its energy above the hull only where elemental Sn is a competing phase."], "caution": "Some of these results are doubtful; see the notes after them.", "values": {"formation_energy_eV_per_atom": -0.368, "energy_above_hull_meV_per_atom": 34, "cohesive_energy_eV_per_atom": 3.89, "band_gap_eV": 0.0, "states_at_fermi_level_per_eV_per_atom": 0.29, "unenhanced_sommerfeld_coefficient_mJ_per_K2_per_mol_of_atoms": 0.69, "density_g_per_cm3": 9.95, "volume_Å3_per_atom": 19.9, "magnetic_order": "none", "formation_energy_with_spin_orbit_eV_per_atom": -0.352, "band_gap_with_spin_orbit_eV": 0.0, "states_at_fermi_level_with_spin_orbit_per_eV_per_atom": 0.27, "dimensions_of_bonding": 3, "is_polar": false, "nearest_neighbours_Å": {"Pd–As": 2.43, "Pd–Bi": 2.8, "Pd–Sn": 2.8}, "neighbours": {"Pd1": "4 Sn at 2.80 Å and 8 Pd at 2.86 Å [cuboctahedron]", "Pd2": "1 As at 2.43 Å and 5 Bi (1 at 2.80 and 4 at 2.85 Å)", "Pd3": "2 As at 2.46 Å (107° apart), 6 Pd (4 at 2.80 and 2 at 2.86 Å) and 2 Sn at 2.86 Å", "Sn": "12 Pd (4 at 2.80 and 8 at 2.86 Å) [cuboctahedron]", "Bi": "5 Pd (1 at 2.80 and 4 at 2.85 Å) [square pyramid]", "As": "5 Pd (1 at 2.43 and 4 at 2.46 Å)"}, "shortest_distances_of_other_pairs_Å": {"Bi–Bi": 3.62, "Sn–Sn": 3.96}, "lowest_mixture_of_other_formulas": [{"formula": "Pd5SnAs", "space_group": "P4/mmm", "share_of_atoms": 0.467, "formation_energy_eV_per_atom": -0.48, "structure_is_by_analogy": true}, {"formula": "PdBi", "space_group": "P6_3/mmc", "share_of_atoms": 0.333, "formation_energy_eV_per_atom": -0.298, "structure_is_from": "the Materials Project"}, {"formula": "PdAs2", "space_group": "Pa-3", "share_of_atoms": 0.15, "formation_energy_eV_per_atom": -0.345, "structure_is_from": "the Materials Project"}, {"formula": "Pd2Sn", "space_group": "Pnma", "share_of_atoms": 0.05, "formation_energy_eV_per_atom": -0.528, "structure_is_from": "the Materials Project"}], "energy_above_that_mixture_meV_per_atom": 34}, "structure": {"cell": {"a": 3.962, "c": 30.426}, "sites": [["Pd", "2a", 0, 0, 0], ["Pd", "4e", 0, 0, 0.1956], ["Pd", "8g", 0, 0.5, 0.0679], ["Sn", "2b", 0, 0, 0.5], ["Bi", "4e", 0, 0, 0.2877], ["As", "4e", 0, 0, 0.1157]], "relaxed_in": "r²SCAN", "before_relaxation": {"source": "a calculated one from the Alexandria database", "space_group": "C2/m", "cell": {"a": 5.721, "b": 5.735, "c": 14.458, "beta": 96.78}, "sites": [["Pd", "2a", 0, 0, 0], ["Pd", "4i", 0.1338, 0, 0.4187], ["Pd", "8j", 0.207, 0.2504, 0.8569], ["Sn", "2b", 0, 0.5, 0], ["Bi", "4i", 0.3738, 0, 0.601], ["As", "4i", 0.0733, 0, 0.2452]]}}, "notes_on_the_results": {"notes": ["The crystal's relaxation moved far from the starting structure.", "The crystal's relaxation began in space group C2/m with 12 atoms in the primitive cell, and ended within 0.03 Å of the higher symmetry of space group I4/mmm.", "The formation energy is relative to fcc Pd (ferromagnetic in r²SCAN, unlike the real metal; the moments lower that metal by about 10 meV per Pd atom), grey Sn, rhombohedral Bi and black As (not its usual form).", "No lower state came from starting with parallel spins."]}, "run_times": {"relaxation_and_ground_state": ["The learned potential PET-MAD, first guess at the structure, which DFT may not use (12 atoms): 13 s on 4 vCPUs (AMD EPYC).", "Our DFT code, r²SCAN single point, 2 runs (12 atoms): 33 s (162 k-points, light settings) and 36 s (48 k-points, spin-polarised) on 4 vCPUs (Intel Xeon).", "Our DFT code, r²SCAN single point, 2 runs (12 atoms, 162 k-points, spin-polarised, light settings): 8 to 15 s each on 16 vCPUs.", "Our DFT code, r²SCAN relaxation, 3 runs (12 atoms): from 19 s (192 k-points, 4 steps) to 33 s (405 k-points, 4 steps) on 16 vCPUs, summing to 72 s.", "Our DFT code, r²SCAN single point with band energies (12 atoms, 192 k-points, bands at 264 k-points): 20 s on 16 vCPUs (AMD EPYC).", "Our DFT code, r²SCAN single point with density of states (12 atoms, 100 k-points, 800-point k-mesh for the density of states): 44 s on 16 vCPUs (Intel Xeon).", "Our DFT code, r²SCAN+SOC single point with density of states (12 atoms, 100 k-points, 800-point k-mesh for the density of states): 88 s on 16 vCPUs (Intel Xeon).", "Together these used 71 vCPU-minutes."]}}